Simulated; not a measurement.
{"formula": "AsSeS", "space_group": "P2_1", "property": "electric field gradients and quadrupole couplings", "method": {"name": "r²SCAN+rVV10", "program": "dft", "known_error": "In our tests on 74 crystals, 83 quadrupole couplings of various elements lay typically 10% from the measured ones, and within 25% four times in five, though small ones can be far off."}, "notes": ["The gradients are for atoms at rest. Vzz is the tensor's principal value of largest size. A coupling is the size of eQVzz/h, for the isotope's tabulated quadrupole moment Q (Stone, IAEA, INDC(NDS)-0833, 2021). A site's number counts its element's sites in the structure's order.", "The remaining notes are on the crystal's structure and ground state.", "The gap in r²SCAN+rVV10 is typically 20 to 30% too narrow, by our tests."], "caution": "Some of these results are doubtful; see the notes after them.", "structure": {"cell": {"a": 6.556, "b": 7.584, "c": 6.626, "beta": 103.28}, "sites": [["As", "2a", 0.2211, 0, 0.3052], ["As", "2a", 0.2375, 0.5078, 0.1132], ["Se", "2a", 0.1043, 0.4035, 0.6061], ["Se", "2a", 0.3041, 0.6287, 0.7955], ["S", "2a", 0.1144, 0.0592, 0.9633], ["S", "2a", 0.3796, 0.7331, 0.324]], "relaxed_in": "r²SCAN+rVV10", "starting_structure": "a calculated one from the Alexandria database"}, "values": {"sites": {"As1": {"Vzz_1e21_V_per_m2": -17.0, "asymmetry": 0.16, "Vzz_axis": "at 62° to its shortest bond (to S)", "isotope": "75As", "quadrupole_coupling_size_MHz": 128, "highest_NQR_line_MHz": 64.2}, "As2": {"Vzz_1e21_V_per_m2": -16.7, "asymmetry": 0.25, "Vzz_axis": "at 72° to its shortest bond (to S)", "isotope": "75As", "quadrupole_coupling_size_MHz": 125, "highest_NQR_line_MHz": 63.4}, "Se1": {"Vzz_1e21_V_per_m2": -57.8, "asymmetry": 0.51}, "Se2": {"Vzz_1e21_V_per_m2": -53.7, "asymmetry": 0.58}, "S1": {"Vzz_1e21_V_per_m2": -20.2, "asymmetry": 0.6, "isotope": "33S", "quadrupole_coupling_size_MHz": 33.9, "highest_NQR_line_MHz": 17.9}, "S2": {"Vzz_1e21_V_per_m2": -17.6, "asymmetry": 0.9, "isotope": "33S", "quadrupole_coupling_size_MHz": 29.5, "highest_NQR_line_MHz": 16.6}}}, "ground_state": {"method": "r²SCAN+rVV10", "program": "dft", "energy_above_hull_meV_per_atom": 82, "magnetic_order": "none"}, "notes_on_the_results": {"notes": ["By Löwdin's projections, As1's p orbital along the axis of Vzz holds 1.14 electrons, and the two across it 0.83 each on average; As2's p orbital along the axis of Vzz holds 1.14 electrons, and the two across it 0.83 each on average. These counts move charge from anions to cations, so they compare only between sites with like neighbours, and to about 0.03 electron. In our tests such counts followed large changes of a gradient, but not always those of about 10%.", "Where the asymmetry is near 1, Vzz's sign and axis say little.", "The remaining notes are on the crystal's structure and ground state.", "The crystal's relaxation moved far from the starting structure."]}, "run_times": {"this_property": ["r²SCAN+rVV10 single point with electric field gradients (12 atoms, 126 k-points): 12 s on 16 vCPUs (AMD EPYC).", "r²SCAN+rVV10 single point (12 atoms, 126 k-points): 19 s on 16 vCPUs (AMD EPYC).", "Together these used 8.3 vCPU-minutes."]}}